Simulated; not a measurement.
{"fragment": "SiH3I", "formula": "SiH3I", "face": "MnP-type RhSi(011)", "about": "Part of a network of reactions for the thermal atomic layer deposition of RhSi on itself. The slab was cut from the crystal at rev-vdW-DF2's lattice (a = 5.570, b = 3.107, c = 6.393 Å), and is 7.0 Å thick, with its lowest 50% of atoms held and Si outermost. In rev-vdW-DF2 it had the lowest surface energy of 38 endings of 9 low-index faces that aren't polar, each in its smallest cell, at chemical potentials midway between those of the film's equilibria with its two neighbouring solids. In rev-vdW-DF2's tests of this slab with Cl, CO and an adatom, a finer k-mesh than the energies' moved an energy of adsorption by up to 0.02 eV (1.2%), and more held layers by 0.05 eV (3.8%), where the percentages are of those energies' mean size. The film is taken to be this form of the crystal, though it may grow in another, or be amorphous.", "method": "Plane-wave PAW DFT. rev-vdW-DF2 made the structures and vibrations, from starts that learned potentials proposed, and r²SCAN+rVV10, optB88-vdW and RPBE are single points on those structures. optB88-vdW is close kin to rev-vdW-DF2, so their agreement shows little, and RPBE has no dispersion, so it binds large fragments too weakly. A star marks what is adsorbed. Each fragment is alone in its cell on a clean face, where a film that grows is crowded and rough. Energies are electronic, with no zero-point energy unless they say so. The slab is Rh48Si48, with its lowest 48 atoms held, in a cell of 1.58 nm² by 25 Å, with a dipole correction. Its k-mesh is 2×2 shifted for structures and 2×2 shifted for energies, which are extrapolated from a Gaussian smearing of 0.2 eV. Each energy had a search for lower electronic states. rev-vdW-DF2's also tested for a magnet, and the other methods have spin only where it found one. Free molecules and solids were relaxed in rev-vdW-DF2 too, in cells and meshes of their own, and each method has one cutoff for them and the slab. Atoms count as bonded within 1.22 times the sum of their covalent radii plus 0.1 Å, and hollows of different stacking aren't told apart. Wavenumbers are with the slab held still, so by the reduced mass the stretch of a bond to one of its atoms is too low, by up to about half where that atom is much the lighter.", "search": "The learned potential PET-MAD relaxed 40 starts, which were made by bringing the free molecule down onto the face, and as that could put its centre on the slab, 24 more that were docked. It then tried 16 changes to the lowest. Another learned potential relaxed 96 more starts. DFT relaxed 6 of the proposed structures.", "known_errors": ["Against 9 binding energies of H, O and small molecules on Ru, Rh and Ir, derived from measurements, the mean absolute error was 0.33 eV (29% of the mean size) in rev-vdW-DF2, 0.49 (43%) in r²SCAN+rVV10, 0.33 (29%) in optB88-vdW and 0.29 (25%) in RPBE. In rev-vdW-DF2, all of them were too strong. RPBE's error is mostly that of NH₃ and two alkanes, which it binds too weakly or not at all. In rev-vdW-DF2, 7 differences between them of over 0.2 eV (0.61 on average) were 25% off, and 100% had the right sign. So rev-vdW-DF2 missed our pass mark (0.2 eV and 25%, with differences under 50% off and 85% right in sign). Trends between faces are barely tested. No measured case had a halogen, a precursor or a large ligand, or was on Mo or a compound.", "A random 75 early fragments were searched again, about three times as hard and from another seed. In rev-vdW-DF2 that found a state over 0.1 eV lower (3% of a mean formation energy) in 6 of them, by at most 0.8 eV. The larger ones among them had had about 50 to 65 starts on PET-MAD, where later ones have 112."], "first_starts_that_became_something_else_on_PET-MAD": {"SiH2I* + H*": 4}, "adsorption_energy_eV": {"reaction": "SiH3I(g) → SiH3I*", "r²SCAN+rVV10": -0.96, "optB88-vdW": -0.71, "RPBE": -0.06, "signs": "agree"}, "formation_energy_eV": {"reaction": "SiH4(g) + HI(g) → SiH3I* + H2(g)", "rev-vdW-DF2": -1.47, "r²SCAN+rVV10": -1.66, "optB88-vdW": -1.38, "RPBE": -0.67, "range": "0.99 eV, 76% of their mean size (0.28 eV without RPBE)", "signs": "agree"}, "desorption": {"about": "Whole, by detailed balance with an ideal gas, assuming that every collision sticks with no barrier, on 15 sites a nm². It may react sooner. The adsorbate's atoms vibrate harmonically on a rigid slab, with imaginary modes and those under 50 cm⁻¹ raised to that, which understates the entropy of what is loosely bound.", "°C": [200, 300, 400], "rev-vdW-DF2_zero_point_change_on_adsorbing_eV": -0.03, "free_energy_of_adsorption_at_10_Pa_eV": {"rev-vdW-DF2": [0.43, 0.68, 0.94], "r²SCAN+rVV10": [0.28, 0.53, 0.79], "optB88-vdW": [0.52, 0.78, 1.04]}, "log10_rate_constant_per_s": {"rev-vdW-DF2": [8.3, 9.8, 10.8], "r²SCAN+rVV10": [6.7, 8.5, 9.6], "optB88-vdW": [9.4, 10.6, 11.5], "range": [2.7, 2.1, 1.9]}, "unbound_at_this_structure_or_too_weakly_bound_for_a_rate_in": ["RPBE"]}, "in_rev-vdW-DF2": {"bonded": "Si to 1 Rh and 1 Si; H to 1 Si; H to 1 Rh", "bonds_to_the_slab_Å": {"Si1–Rh(s)": [2.31], "Si1–Si(s)": [2.62], "H2–Si(s)": [1.75], "H4–Rh(s)": [1.69]}, "own_bonds_Å": {"Si1–H2": 1.65, "Si1–H3": 1.49, "Si1–H4": 1.78, "Si1–I5": 2.5}, "bader_charge_e": -0.04, "bader_charges_e": {"Si1": 1.97, "H2": -0.68, "H3": -0.61, "H4": -0.26, "I5": -0.45}, "work_function_eV": {"clean": 4.84, "with_it": 4.67}, "d_band_centre_of_the_bonded_atoms_when_clean_eV": -2.07, "largest_move_of_a_slab_atom_Å": 0.22, "wavenumbers_cm-1": "18 29 76 188 272 341 413 470 625 681 802 1143 1400 1622 2148", "poses_and_their_eV_above_it_on_the_structures_mesh": [["Si to 1 Rh and 1 Si; H to 1 Si; H to 1 Rh", 0.0], ["H to 1 Rh; I to 1 Rh", 0.22], ["I to 1 Rh", 0.26]], "structure_Å": "Si1 0.00 0.00 1.89; H2 1.45 0.78 1.82; H3 -0.67 1.00 2.78; H4 -1.37 -0.71 1.00; I5 0.70 -1.96 3.28; Rh(s) -0.35 -0.49 -0.34; Si(s) 1.77 0.71 0.10"}, "doubts": ["Some of these results are doubtful; see the notes after them."], "notes_on_the_results": {"doubts": ["It has a pose 0.11 eV lower in rev-vdW-DF2 that counts as broken, though its Si–H distance is only 1.91 Å, so its energy depends on where a bond is taken to end.", "In DFT 3 of its 6 starts didn't stay whole, and the lowest of those became SiH2* + H* + I*, so this minimum may be a high and short-lived one, whose energy is no guide to how strongly the face binds it."]}, "run_times": ["a search for a fragment's poses with the learned potential PET-MAD (101 atoms): 319 s on 16 vCPUs (AMD EPYC).", "relaxations with a learned potential, and not DFT (101 atoms): 14 s on one shared H100.", "rev-vdW-DF2 relaxation of a slab, 7 runs (96 to 101 atoms): 34 to 710 s each on 16 vCPUs (AMD EPYC, Intel Xeon).", "rev-vdW-DF2 single point on a slab, with a search for lower electronic states, 3 runs (96 to 101 atoms): 30 to 301 s each on 16 vCPUs (AMD EPYC).", "r²SCAN+rVV10 single point on a slab, with a search for lower electronic states, 2 runs (96 to 101 atoms): 138 to 428 s each on 16 vCPUs (AMD EPYC, Intel Xeon).", "optB88-vdW single point on a slab, with a search for lower electronic states, 2 runs (96 to 101 atoms): 26 to 41 s each on 16 vCPUs (AMD EPYC).", "RPBE single point on a slab, with a search for lower electronic states, 2 runs (96 to 101 atoms): 19 to 29 s each on 16 vCPUs (AMD EPYC).", "rev-vdW-DF2 force constants of an adsorbate by finite differences in the DFT code (101 atoms): 948 s on 16 vCPUs (AMD EPYC)."]}